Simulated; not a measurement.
{"formula": "TbPd2Ge", "space_group": "Pnma", "property": "optical response and colour of a metal", "method": {"name": "r²SCAN", "program": "our DFT code", "known_error": "In our tests on 21 metals, its reflectance near 633 nm missed the measured one by 4 percentage points in the median, but by 19 to 28 in copper, TiN and AuAl₂, and in an earlier test by 38 in VN."}, "notes": ["The spectrum is that of independent particles, without local fields or spin–orbit coupling. The free electrons' damping isn't calculated, but taken as 0.1 eV. The transitions between bands are smeared by 0.1 eV, and their lifetimes, which would smooth peaks and dips, are left out.", "A reflectance is a flat surface's at normal incidence, and the colour is that of its mirror reflection in daylight. They and ε are means over polarisations. The film is free-standing and has that mean ε, and the sunlight is AM1.5G. The sphere is far smaller than the wavelength, and a value for a range is a mean over photon energy.", "The 4f electrons of Tb are held in the core, so every transition from or to them is missing.", "The lowest plasmon is taken as the first energy at which ε₁ rises through zero with an ε₂ under 2, or under 5 if that zero is sharp. The strongest peak of energy loss can lie far higher. Over 8 eV ε₁ often grazes zero, so the plasmon can be many eV wide, and another zero could have counted. Its energy hasn't been tested against measurement.", "The remaining notes are on the crystal's structure and ground state.", "Tb is calculated as trivalent, with its 4f electrons held in the core, so their moment and levels are left out. Its PAW file is pslibrary's, regenerated with an added f projector that was set by agreement with VASP."], "structure": {"cell": {"a": 7.395, "b": 7.06, "c": 5.59}, "sites": [["Tb", "4c", 0.0293, 0.25, 0.1471], ["Pd", "8d", 0.1812, 0.0515, 0.587], ["Ge", "4c", 0.3791, 0.25, 0.8539]], "relaxed_in": "r²SCAN", "starting_structure": "a calculated one from the Materials Project"}, "values": {"unscreened_plasma_energy_of_free_electrons_eV": 2.34, "least_unscreened_plasma_energy_over_polarisations_eV": 1.89, "polarisation_of_plasmon_and_onset": "along b", "lowest_plasmon_eV": 13.28, "interband_onset_eV": null, "reflectance_percent": {"450 nm": 46, "550 nm": 54, "633 nm": 54, "650 nm": 54}, "permittivity_at_633_nm": {"ε1": 2.8, "ε2": 24}, "interband_ε2": {"0.5 eV": 46, "0.75 eV": 36, "1 eV": 28, "1.25 eV": 27, "1.5 eV": 26, "2 eV": 23, "3 eV": 12, "5 eV": 7.6}, "colour_CIELAB": {"L*": 78, "a*": -2, "b*": 7, "C*": 7}, "sunlight_absorbed_by_an_opaque_piece_percent": 46, "daylight_through_a_10_nm_film_percent": 23, "width_of_hyperbolic_range_eV": 0.0, "absorption_of_a_small_sphere_in_water_um2_per_um3": {"400 to 700 nm": 16, "700 to 1350 nm": 4.7}, "mean_interband_ε2_from_800_to_2500_nm": 31}, "ground_state": {"method": "r²SCAN", "program": "our DFT code", "energy_above_hull_meV_per_atom": 0, "magnetic_order_without_4f_moments": "none"}, "notes_on_the_results": {"notes": ["The free electrons' plasma energy is 2.34 eV (2.3 along a, 2.7 along b and 1.9 along c). The plasmon is given for light polarised along b, where the crystal conducts best. That polarisation's ε₁ first rises through zero at 0.47 eV, but with an ε₂ of 59 that is too damped to count as a plasmon. The lowest zero that is sharp, or has little loss, is the plasmon at 13.28 eV.", "For light polarised along b, the ε₂ of the transitions between bands is already over 1 at 0.3 eV, the lowest energy that is looked at, so no onset is given. A clear window, in which it stays under 1 just above the plasmon, is looked for only where the plasmon lies under 5 eV.", "At 633 nm, depending on the polarisation, it reflects 59% along a, 52% along b and 52% along c, a contrast of 7 points.", "The absorption of a small sphere of it in water has no strong, clear peak between 0.5 and 5 eV, but rises to 60 μm² per μm³ by 5 eV. The sphere's plasmon needs ε₁ near −3.5 and a small ε₂.", "From 2.76 eV to 7.01 eV, ε₁ is negative for one polarisation and positive for another, and that is the widest of several such stretches. But to count as hyperbolic it has to be larger in size than ε₂ in both, and no such range is 0.05 eV wide. Within that stretch it comes nearest at 3.96 eV, where ε is −0.80 + 9.8i along a, −1.9 + 8.5i along b and 2.4 + 9.4i along c."]}, "run_times": {"this_property": ["Our DFT code, r²SCAN single point with independent-particle optics (16 atoms, 210 k-points, 105-point k-mesh for the optics, 270 bands, k·p interpolation between the k-points): 4.5 min on 4 vCPUs (AMD EPYC)."]}}